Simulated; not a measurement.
{"formula": "La2AuZn3Ge4", "space_group": "P-4m2", "property": "optical response and colour of a metal", "method": {"name": "r²SCAN", "program": "dft", "known_error": "In our tests on 21 metals, its reflectance near 633 nm missed the measured one by 4 percentage points in the median, but by 19 to 28 in copper, TiN and AuAl₂, and in an earlier test by 38 in VN."}, "notes": ["The spectrum is that of independent particles, without local fields or spin–orbit coupling. The free electrons' damping isn't calculated, but taken as 0.1 eV. The transitions between bands are smeared by 0.1 eV, and their lifetimes, which would smooth peaks and dips, are left out.", "A reflectance is a flat surface's at normal incidence, and the colour is that of its mirror reflection in daylight. They and ε are means over polarisations. The film is free-standing and has that mean ε, and the sunlight is AM1.5G. The sphere is far smaller than the wavelength, and a value for a range is a mean over photon energy.", "r²SCAN misplaces the f levels of La, so the transitions from or to them are unreliable.", "The lowest plasmon is taken as the first energy at which ε₁ rises through zero with an ε₂ under 2, or under 5 if that zero is sharp. The strongest peak of energy loss can lie far higher. Over 8 eV ε₁ often grazes zero, so the plasmon can be many eV wide, and another zero could have counted. Its energy hasn't been tested against measurement."], "structure": {"cell": {"a": 4.422, "c": 10.259}, "sites": [["La", "2g", 0, 0.5, 0.251], ["Au", "1a", 0, 0, 0], ["Zn", "1b", 0.5, 0.5, 0], ["Zn", "2g", 0, 0.5, 0.6249], ["Ge", "1c", 0.5, 0.5, 0.5], ["Ge", "1d", 0, 0, 0.5], ["Ge", "2g", 0, 0.5, 0.8617]], "relaxed_in": "r²SCAN", "starting_structure": "a calculated one from the Alexandria database"}, "values": {"unscreened_plasma_energy_of_free_electrons_eV": 4.51, "least_unscreened_plasma_energy_over_polarisations_eV": 1.74, "polarisation_of_plasmon_and_onset": "across c", "lowest_plasmon_eV": 14.03, "interband_onset_eV": null, "reflectance_percent": {"450 nm": 59, "550 nm": 57, "633 nm": 59, "650 nm": 59}, "permittivity_at_633_nm": {"ε1": -1.2, "ε2": 26}, "interband_ε2": {"0.5 eV": 30, "0.75 eV": 34, "1 eV": 33, "1.25 eV": 35, "1.5 eV": 31, "2 eV": 25, "3 eV": 17, "5 eV": 7.2}, "plasmonic_quality_−ε1/ε2_at_633_nm": 0.05, "colour_CIELAB": {"L*": 81, "a*": 0, "b*": 0, "C*": 1}, "sunlight_absorbed_by_an_opaque_piece_percent": 39, "daylight_through_a_10_nm_film_percent": 18, "width_of_hyperbolic_range_eV": 0.1, "absorption_of_a_small_sphere_in_water_um2_per_um3": {"400 to 700 nm": 12, "700 to 1350 nm": 4.1}, "mean_interband_ε2_from_800_to_2500_nm": 33}, "ground_state": {"method": "r²SCAN", "program": "dft", "energy_above_hull_meV_per_atom": 24, "magnetic_order": "none"}, "notes_on_the_results": {"notes": ["The free electrons' plasma energy is 4.51 eV (5.4 across c and 1.7 along c). The plasmon is given for light polarised across c, where the crystal conducts best. With the transitions between bands, the lowest plasmon lies at 14.03 eV, where that polarisation's ε₁ rises through zero and ε₂, with the free electrons' part, is 0.56.", "For light polarised across c, the ε₂ of the transitions between bands is already over 1 at 0.3 eV, the lowest energy that is looked at, so no onset is given. A clear window, in which it stays under 1 just above the plasmon, is looked for only where the plasmon lies under 5 eV.", "At 633 nm, depending on the polarisation, it reflects 58% across c and 61% along c, a contrast of 3 points.", "The absorption of a small sphere of it in water has no strong, clear peak between 0.5 and 5 eV, but rises to 73 μm² per μm³ by 5 eV. The sphere's plasmon needs ε₁ near −3.5 and a small ε₂.", "From 0.48 eV to 0.58 eV the crystal is hyperbolic: ε₁ is negative for one polarisation and positive for another, and in both larger in size than ε₂. The loss matters least at 0.54 eV, where ε is −64 + 52i across c and 29 + 23i along c. Its lower end is set by the positive ε₁, and just beyond it ε is 25 + 25i along c. Its upper end is set by the negative ε₁, and just beyond it ε is −48 + 49i across c."]}, "run_times": {"this_property": ["r²SCAN single point with independent-particle optics (10 atoms, 294 k-points, 147-point k-mesh for the optics, 150 bands, k·p interpolation between the k-points): 93 s on 4 vCPUs (AMD EPYC)."]}}